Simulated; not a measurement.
{"formula": "NaReCl6", "space_group": "C2/m", "property": "magnetic ground state among collinear orders", "method": {"name": "r²SCAN+rVV10", "program": "dft", "known_error": "On insulators without a U in our tests, it told rightly whether a magnet has a net moment or is an antiferromagnet in 124 of 135, missed measured ordered moments by 0.4 μB on average, and gave an order to 9 of 22 that really have none. Its competing phases and elements may have used any of our builds. Put on one zero, their energies agreed within 0.13 meV per atom in nine of ten, but about one magnetic run in fifty ended in another state."}, "notes": ["The moments are spins alone, and a site's is that within a sphere whose radius is about 0.4 of its atom's shortest bond. That holds only a third to three quarters of a 4d or 5d ion's spin.", "A label such as Cl2 counts that element's sites, in the structure's order.", "The values with spin–orbit coupling rest on a further run, with no atom moved and the spins started along c. All the others leave it out.", "Without a U, the gap in r²SCAN+rVV10 of a compound with moments on an open d shell can be several times too narrow.", "The magnetic orders were compared without spin–orbit coupling, which is strong on Re, and can change which is lowest."], "caution": "Some of these results are doubtful; see the notes after them.", "values": {"magnetic_order": "antiferromagnetic", "kind_of_order_is_decided_in_this_method": false, "net_moment_μB_per_formula_unit": 0.0, "site_moments_μB": {"Re": [1.18, -1.18], "Cl2": [0.06, -0.06, 0.02, -0.02]}, "with_spin_orbit": {"sizes_of_spin_moments_μB": {"Re": 1.14}}, "without_it_on_the_same_k_points": {"sizes_of_spin_moments_μB": {"Re": 1.18}}, "list_of_orders": [{"order": "parallel spins", "energy_meV_per_magnetic_atom": 0}, {"order": "the ground state's order (spins opposed in half of the Re–Re pairs at 6.10 Å and none at 6.14 Å)", "energy_meV_per_magnetic_atom": 8.7}, {"order": "spins opposed in none of the Re–Re pairs at 6.10 Å and all at 6.14 Å", "energy_meV_per_magnetic_atom": 9.5}, {"order": "spins opposed in half of the Re–Re pairs at 6.10 Å and all at 6.14 Å", "energy_meV_per_magnetic_atom": 13.4}, {"order": "spins opposed in all of the Re–Re pairs at 6.10 Å and none at 6.14 Å", "energy_meV_per_magnetic_atom": 20}]}, "structure": {"cell": {"a": 6.546, "b": 10.33, "c": 6.16, "beta": 106.88}, "sites": [["Na", "2a", 0, 0, 0], ["Re", "2d", 0, 0.5, 0.5], ["Cl", "4i", 0.2645, 0, 0.7122], ["Cl", "8j", 0.1989, 0.3391, 0.7326]], "relaxed_in": "r²SCAN+rVV10", "starting_structure": "a calculated one from the Alexandria database"}, "ground_state": {"method": "r²SCAN+rVV10", "program": "dft", "energy_above_hull_meV_per_atom": 34}, "notes_on_the_results": {"notes": ["By their coarse meshes of k-points, the list's energies can be several meV off.", "The magnetic order is undecided, since the lowest states are too close to rank with confidence. One of them has a net moment of 2.0 μB per formula unit, and the values are for another. Spins are opposed in half of the Re–Re pairs at 6.11 Å and in none at 6.16 Å. The spins form alternating (110) layers, 5.4 Å apart. With its spins parallel, the net moment is 2.00 μB per formula unit, which counts the spin outside the spheres too.", "This is the lowest state found from 12 collinear starts. The list's distances and energies, per Re, are from rougher runs with fewer k-points, on the structure relaxed from parallel spins. With the two compared states relaxed and with the full k-points, this state lies 0.9 meV per Re below parallel spins. The list leaves out further states, from +13.9 up.", "In its magnetic order, a distortion strains the crystal by up to 1.1% and shifts atoms by up to 0.03 Å, which is averaged out in the structure that is given. Before that averaging, Re has 6 Cl (2 at 2.29, 2 at 2.31 and 2 at 2.35 Å)."]}}